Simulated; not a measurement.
{"formula": "EuAuGe", "space_group": "Imm2", "property": "magnetic ordering temperature, exchange couplings and magnons", "method": {"name": "r²SCAN+U (U = 5.4 eV on Eu) linear response, with a classical Monte Carlo", "program": "The DFT code and UppASD 6.0.2"}, "notes": ["These values belong to the calculated collinear order, which may well not be the real one, and another order would have others.", "The spins are turned slightly, with all the electrons free to relax, and the energy is mapped on E = −Σ J e·e over pairs of unit vectors, so a positive J favours parallel spins.", "The model leaves out anisotropy, which can hold a collinear order against a small gain.", "The Curie–Weiss temperature is much rougher than an ordering temperature, and can have the wrong sign where couplings compete.", "A coupling's neighbours are the number of such pairs that an atom of its first site has, on average.", "An element's sites are numbered as they come in the structure.", "The values leave out spin–orbit coupling.", "The remaining notes are on the crystal's structure and ground state.", "r²SCAN puts Eu's filled 4f levels too high, which narrows the gap of a compound of divalent Eu or closes it, and its volume can be 5% too small.", "r²SCAN can choose the wrong magnetic order in a metal."], "caution": "Some of these results are doubtful; see the notes after them.", "structure": {"cell": {"a": 4.59, "b": 7.388, "c": 7.875}, "sites": [["Eu", "2a", 0, 0, 0], ["Eu", "2b", 0, 0.5, 0.0732], ["Au", "4d", 0, 0.2177, 0.371], ["Ge", "4d", 0, 0.3116, 0.7026]], "relaxed_in": "r²SCAN", "starting_structure": "a measured one from the Crystallography Open Database"}, "values": {"curie_temperature_K": null, "mean_field_temperature_K": null, "curie_weiss_temperature_K": 47, "model_keeps_the_order": false, "magnon_bandwidth_meV": null, "mean_spins_with_what_they_induce_μB": {"Eu1": 7.09, "Eu2": 7.14}, "chief_couplings": [{"pair": "Eu1–Eu2", "distance_Å": 3.74, "neighbours": 2, "J_meV": 0.44}, {"pair": "Eu1–Eu2", "distance_Å": 4.07, "neighbours": 2, "J_meV": 1.13}, {"pair": "Eu1–Eu2", "distance_Å": 5.92, "neighbours": 4, "J_meV": 0.44}, {"pair": "Eu1–Eu2", "distance_Å": 8.23, "neighbours": 2, "J_meV": -0.52}, {"pair": "Eu1–Eu2", "distance_Å": 8.44, "neighbours": 4, "J_meV": 0.38}, {"pair": "Eu2–Eu2", "distance_Å": 5.87, "neighbours": 8, "J_meV": 0.88}, {"pair": "Eu2–Eu2", "distance_Å": 7.39, "neighbours": 2, "J_meV": 0.96}]}, "measured": ["The measured magnetic order is ferromagnetic, by magnetic susceptibility, at low temperature (Pöttgen, Journal of Materials Chemistry, 1995).", "The measured Curie temperature is 34 K, by magnetic susceptibility (Pöttgen, Journal of Materials Chemistry, 1995).", "A real order can be non-collinear, or repeat over a longer distance than any of the few arrangements that are calculated."], "ground_state": {"method": "r²SCAN", "program": "dft", "energy_above_hull_meV_per_atom": 0, "magnetic_order": "ferromagnetic"}, "notes_on_the_results": {"notes": ["Europium's couplings are weak, so they can be sensitive to the PAW data, to the U, and to the orbitals on which that acts, which here are orthogonalised pseudo-atomic ones.", "In this calculation it is a metal.", "All of one atom's couplings add up to: Eu1 +7.33, Eu2 +16.6 meV. The model fades them out between 12 and 24 Å, and each sum is of the faded ones, though the chief couplings are given whole.", "Cooled in UppASD, the model ends in a spiral with a period of about 35 Å, 0.37 meV per spin below this order. That gain is 5.8% of the cooled state's energy. In that state the Eu1–Eu2 pairs at 8.23 Å that are parallel in this order have a mean cosine of +0.13, and the Eu1–Eu2 pairs at 9.22 Å that are parallel in this order have a mean cosine of −0.54.", "In a classical Monte Carlo (UppASD) the cooled state orders at 41 K, against 53 K in mean field. Since that state isn't the collinear order that was calculated, neither of its temperatures is given as a value. Couplings from small turns may not hold so far from the calculated order, so they suggest only that turning some spins would lower it.", "The response is on a k-mesh of 1,152 points, with a smearing of 0.1 eV.", "A metal's distant couplings converge slowly. In our test on 142 metals of up to 16 atoms, by the force theorem, a k-mesh 1.5 times as fine, with the couplings faded out by 36 Å, changed the mean-field temperature by a median 1%. It changed those stiffnesses and magnon speeds that we would give as values by a median 3%, and one in ten by over 14%, and it reversed the order's stability against small turns in 9 of the metals.", "The remaining notes are on the crystal's structure and ground state.", "Spin–orbit coupling takes the ground state's density of states at the Fermi level from 0.45 to 0.58 per eV per atom."]}, "run_times": {"this_property": ["r²SCAN+U single point (6 atoms, 108 k-points, spin-polarised, light settings): 16 s on 4 vCPUs (AMD EPYC).", "r²SCAN+U single point with exchange couplings (6 atoms, 1,152 k-points, spin-polarised): 19 min on 16 vCPUs (Intel Xeon).", "UppASD, classical Heisenberg Monte Carlo temperature scan with the model's ground state (2 spins and 858 couplings per cell, supercells of some thousands of spins): 5.5 min on 2 vCPUs (AMD EPYC).", "Together these used 5.3 vCPU-hours."]}}